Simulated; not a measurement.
{"formula": "Ca2ScPt4Ge3", "space_group": "P-4m2", "property": "Bader charges", "method": {"name": "r²SCAN, with Bader's analysis of the density", "program": "our DFT code", "known_error": "In our tests on over 100 crystals, our DFT code's and VASP's mean charges of an element differed by 0.01 e in the median, and by about 0.3 e at most, in perchlorates, where our DFT code's match a calculation with all the electrons."}, "notes": ["Sites are numbered by element in the order of the structure's list, and are given only where an element's atoms differ by 0.05 e or more.", "A Bader charge is not an oxidation state: in a salt it's usually smaller, and in an alloy it also counts how the atoms share the space.", "Our own script averages the atoms' charges, and gives any maximum of the density on a bond between two like atoms of a non-metal or metalloid to those atoms.", "Electrons between the atoms, as in an electride, count as an atom's unless the density has a maximum there.", "The values leave out spin–orbit coupling."], "structure": {"cell": {"a": 4.163, "c": 11.052}, "sites": [["Ca", "2g", 0, 0.5, 0.2636], ["Sc", "1a", 0, 0, 0], ["Pt", "1c", 0.5, 0.5, 0.5], ["Pt", "1d", 0, 0, 0.5], ["Pt", "2g", 0, 0.5, 0.8508], ["Ge", "1b", 0.5, 0.5, 0], ["Ge", "2g", 0, 0.5, 0.6311]], "relaxed_in": "r²SCAN", "starting_structure": "a calculated one from the Alexandria database"}, "values": {"mean_charges_e": {"Ca": 1.44, "Sc": 1.58, "Pt": -1.19, "Ge": 0.1}, "charges_of_unlike_sites_e": {"Pt1": -0.8, "Pt2": -0.81, "Pt3": -1.58, "Ge1": -0.22, "Ge2": 0.27}, "mean_basin_volumes_Å3": {"Ca": 13.5, "Sc": 10.9, "Pt": 25.3, "Ge": 17.5}}, "ground_state": {"method": "r²SCAN", "program": "our DFT code", "energy_above_hull_meV_per_atom": 58, "magnetic_order": "none"}, "run_times": {"this_property": ["Our DFT code, r²SCAN single point with Bader charges (10 atoms, 432 k-points): 42 s on 4 vCPUs (AMD EPYC)."]}}